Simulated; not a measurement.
{"formula": "Cs2BaIn2Br6", "space_group": "C2/m", "property": "Bader charges", "method": {"name": "r²SCAN+rVV10, with Bader's analysis of the density", "program": "our DFT code", "known_error": "In our tests on over 100 crystals, our DFT code's and VASP's mean charges of an element differed by 0.01 e in the median, and by about 0.3 e at most, in perchlorates, where our DFT code's match a calculation with all the electrons."}, "notes": ["A Bader charge is not an oxidation state: in a salt it's usually smaller, and in an alloy it also counts how the atoms share the space.", "Our own script averages the atoms' charges, and gives any maximum of the density on a bond between two like atoms of a non-metal or metalloid to those atoms.", "The remaining notes are on the crystal's structure and ground state.", "The gap of a halide in r²SCAN+rVV10 is typically 25 to 35% too narrow, by our tests."], "values": {"mean_charges_e": {"Cs": 0.85, "Ba": 1.56, "In": 0.64, "Br": -0.76}, "mean_basin_volumes_Å3": {"Cs": 40.9, "Ba": 28.9, "In": 35.0, "Br": 45.1}}, "structure": {"cell": {"a": 15.737, "b": 8.046, "c": 7.987, "beta": 108.68}, "sites": [["Cs", "4i", 0.2756, 0, 0.7967], ["Ba", "2a", 0, 0, 0], ["In", "4i", 0.3932, 0, 0.4342], ["Br", "4i", 0.1928, 0, 0.305], ["Br", "8j", 0.0967, 0.2603, 0.8232]], "relaxed_in": "r²SCAN+rVV10", "starting_structure": "a calculated one from the Alexandria database"}, "ground_state": {"method": "r²SCAN+rVV10", "program": "our DFT code", "energy_above_hull_meV_per_atom": 109, "magnetic_order": "none"}, "notes_on_the_results": {"notes": ["The basins leave out 6% of the cell, where the density is under 0.001 electrons per bohr³."]}, "run_times": {"this_property": ["Our DFT code, r²SCAN+rVV10 single point with Bader charges (11 atoms, 84 k-points): 29 s on 16 vCPUs (Intel Xeon)."]}}